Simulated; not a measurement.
{"formula": "K5Te3", "space_group": "I4/m", "property": "spin–orbit splittings at the band edges", "method": {"name": "r²SCAN with spin–orbit coupling", "program": "dft", "known_error": "In our tests on 11 semiconductors with no atom heavier than tellurium, r²SCAN's split-off energies were typically 5% under the measured ones (in Carrier and Wei, arXiv:cond-mat/0403409), while its gaps are usually too narrow, and its spin splittings have had only one test against measurement (Sakano et al., arXiv:1205.3005)."}, "notes": ["The bands, and so the gap, were made self-consistent with spin–orbit coupling, with no atom moved.", "The crystal has an inversion, which with time reversal keeps every level twofold, so no band's spins are split.", "Coordinates of k are in the reciprocal axes of the conventional cell."], "caution": "Some of these results are doubtful; see the notes after them.", "values": {"r²SCAN_gap_without_the_coupling_eV": 0.41, "r²SCAN_gap_with_the_coupling_eV": 0.32, "valence_top_at": "zone-boundary point k = (1, 0, 0)", "conduction_bottom_at": "near k = (0.17, 0, 0.5)", "valence_spin_splitting_meV": 0, "valence_spin_splitting_coefficient_α_eV_Å": 0, "conduction_spin_splitting_meV": 0, "conduction_spin_splitting_coefficient_α_eV_Å": 0}, "structure": {"cell": {"a": 13.618, "c": 6.384}, "sites": [["K", "4d", 0, 0.5, 0.25], ["K", "8h", 0.088, 0.2191, 0], ["K", "8h", 0.2749, 0.4094, 0], ["Te", "4e", 0, 0, 0.2797], ["Te", "8h", 0.1558, 0.6561, 0]], "relaxed_in": "r²SCAN+rVV10", "starting_structure": "a measured one from the Crystallography Open Database"}, "ground_state": {"method": "r²SCAN+rVV10", "program": "dft", "energy_above_hull_meV_per_atom": 0, "magnetic_order": "none"}, "notes_on_the_results": {"notes": ["In so narrow a gap the coupling may have inverted the bands, which this calculation doesn't check.", "Without the coupling, the valence edge at the zone-boundary point k = (1, 0, 0) has three levels within 209 meV. With it, the second pair of levels there lies 197 meV lower than the first, and the third 322 meV lower. The closest fit to one threefold level has a split-off energy of 168 meV. That doesn't count as a value, since without the coupling another level lies only 145 meV beyond them, and may be among those pairs.", "Without the coupling, the conduction edge isn't a threefold level that lies clear of the other bands, so it gets no split-off energy.", "The remaining notes are on the crystal's structure and ground state.", "In r²SCAN+rVV10, a gap as narrow as this crystal's is often half the real one, or less."]}, "run_times": {"this_property": ["r²SCAN single point, 2 runs (16 atoms): 13 s (24 k-points) and 18 s (81 k-points) on 4 vCPUs (Intel Xeon).", "r²SCAN single point with band energies, 2 runs (16 atoms, 45 k-points): 19 s (bands at 10 k-points) and 20 s (bands at 36 k-points) on 4 vCPUs.", "r²SCAN+SOC single point with band energies (16 atoms, 24 k-points, with a search for the band edges over many further k-points): 31 s on 16 vCPUs (AMD EPYC).", "Together these used 13 vCPU-minutes."]}}